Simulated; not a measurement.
{"formula": "SnSiSe3", "space_group": "P-31m", "property": "electric field gradients and quadrupole couplings", "method": {"name": "r²SCAN+rVV10", "program": "dft", "known_error": "In our tests on 74 crystals, 83 quadrupole couplings of various elements lay typically 10% from the measured ones, and within 25% four times in five, though small ones can be far off."}, "notes": ["The gradients are for atoms at rest. Vzz is the tensor's principal value of largest size.", "Spin–orbit coupling is left out, which can move the gradients at and beside Sn. In our tests it moved some heavy elements' by next to nothing, and Bi's in Bi₂Se₃ by over half."], "caution": "Some of these results are doubtful; see the notes after them.", "values": {"sites": {"Sn": {"Vzz_1e21_V_per_m2": 0.25, "asymmetry": 0.0}, "Si": {"Vzz_1e21_V_per_m2": -2.96, "asymmetry": 0.0}, "Se": {"Vzz_1e21_V_per_m2": 17.5, "asymmetry": 0.63, "Vzz_axis": "at 24° to its shortest bond (to Si)"}}}, "structure": {"cell": {"a": 6.608, "c": 6.759}, "sites": [["Sn", "2c", "1/3", "2/3", 0], ["Si", "2e", 0, 0, 0.1704], ["Se", "6k", 0.3285, 0, 0.2726]], "relaxed_in": "r²SCAN+rVV10", "starting_structure": "a calculated one from the Alexandria database"}, "ground_state": {"method": "r²SCAN+rVV10", "program": "dft", "energy_above_hull_meV_per_atom": 49, "magnetic_order": "none"}, "notes_on_the_results": {"notes": ["By Löwdin's projections, Se's p orbital along the axis of Vzz holds 1.28 electrons, and the two across it 1.56 each on average. These counts move charge from anions to cations, so they compare only between sites with like neighbours, and to about 0.03 electron. In our tests such counts followed large changes of a gradient, but not always those of about 10%.", "At Sn and Si, a coarser mesh of k-points may change the gradient by up to a quarter, or by 0.04 × 10²¹ V/m² where it is small."]}, "run_times": {"this_property": ["r²SCAN+rVV10 single point with electric field gradients, 2 runs (10 atoms): 14 s (10×10×10 k-mesh) and 25 s (2,028 k-points) on 16 vCPUs (AMD EPYC).", "r²SCAN+rVV10 single point (10 atoms, 8×8×8 k-mesh): 16 s on 16 vCPUs (AMD EPYC).", "Together these used 15 vCPU-minutes."]}}